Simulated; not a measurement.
{"formula": "Ni5GaSi", "space_group": "P4/mmm", "property": "electric field gradients and quadrupole couplings", "method": {"name": "r²SCAN", "program": "our DFT code", "known_error": "In our tests on 74 crystals, none a known magnet or with a U, 83 quadrupole couplings lay typically 10% from the measured ones, but small ones can be far off, and in four salts with nearly degenerate d orbitals Fe's Mössbauer splittings were mostly 1.6 to 3 times too large."}, "notes": ["The gradients are for atoms at rest. Vzz is the tensor's principal value of largest size. A coupling is the size of eQVzz/h, for the isotope's tabulated quadrupole moment Q (Stone, IAEA, INDC(NDS)-0833, 2021). A site's number counts its element's sites in the structure's order.", "The gradients are those of the magnetic state, whose order, uneven filling of the orbitals or slight distortion can give a site a gradient or an asymmetry that the structure's symmetry forbids. Where it makes a site's atoms differ, the largest is given. An NQR line leaves out the hyperfine field of that order, which would split it."], "caution": "Some of these results are doubtful; see the notes after them.", "values": {"sites": {"Ni1": {"Vzz_1e21_V_per_m2": -2.49, "asymmetry": 0.0, "isotope": "61Ni", "quadrupole_coupling_size_MHz": 9.76, "highest_NQR_line_MHz": 4.88}, "Ni2": {"Vzz_1e21_V_per_m2": -0.97, "asymmetry": 0.83, "isotope": "61Ni", "quadrupole_coupling_size_MHz": 3.78, "highest_NQR_line_MHz": 2.1}, "Ga": {"Vzz_1e21_V_per_m2": -1.37, "asymmetry": 0.0, "Vzz_axis": "along c", "isotope": "69Ga", "quadrupole_coupling_size_MHz": 5.67, "highest_NQR_line_MHz": 2.84}, "Si": {"Vzz_1e21_V_per_m2": 0.53, "asymmetry": 0.0}}}, "structure": {"cell": {"a": 3.627, "c": 6.127}, "sites": [["Ni", "1a", 0, 0, 0], ["Ni", "4i", 0, 0.5, 0.28], ["Ga", "1c", 0.5, 0.5, 0], ["Si", "1b", 0, 0, 0.5]], "relaxed_in": "r²SCAN", "starting_structure": "a calculated one from the Alexandria database"}, "ground_state": {"method": "r²SCAN", "program": "our DFT code", "energy_above_hull_meV_per_atom": 72, "magnetic_order": "ferromagnetic", "kind_of_order_is_decided_in_this_method": false}, "notes_on_the_results": {"notes": ["By Löwdin's projections, Ga's p orbital along the axis of Vzz holds 0.93 electrons, and the two across it 0.87 each on average. These counts move charge from anions to cations, so they compare only between sites with like neighbours, and to about 0.03 electron. In our tests an imbalance of under 0.2 electron followed the gradient poorly.", "The gradient at Ni1 and Ni2 is less sure than the known error says. In our repeats of gradients over 0.3 × 10²¹ V/m² that passed our other checks, our DFT code's and VASP's sizes differed by over a quarter at 17 of 48 sites of Ni and 12 of 44 of Ir, against 4% of all others.", "At Ni1, Ni2 and Si, a coarser mesh of k-points may change the gradient by up to a quarter, or by 0.04 × 10²¹ V/m² where it is small.", "Where the asymmetry is near 1, Vzz's sign and axis say little.", "The remaining notes are on the crystal's structure and ground state.", "The magnetic order is undecided, since the lowest states are too close to rank with confidence. DFT often gives a metal weak moments that the real one lacks, so this one's may not be real."]}, "run_times": {"this_property": ["Our DFT code, r²SCAN single point with electric field gradients, 2 runs (7 atoms, spin-polarised): 87 s (2,268 k-points) and 91 s (4,608 k-points) on 16 vCPUs (Intel Xeon).", "Our DFT code, r²SCAN single point (7 atoms, 1,152 k-points, spin-polarised): 2.7 min on 4 vCPUs (Intel Xeon).", "Together these used 58 vCPU-minutes."]}}